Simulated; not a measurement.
{"formula": "Gd2TiO5", "space_group": "Pnma", "property": "band gap", "method": {"name": "HSE06, without phonons or spin–orbit coupling", "program": "dft", "known_error": "In our tests on 35 oxides of early transition metals to which it gave over 4 eV, HSE06's gap was always wider than the measured one, mostly an edge of absorption, by 1.0 eV on average."}, "notes": ["HSE06's band edges were sought on its k-mesh, at points where the ground state's bands lie at or near their edges, and where its own levels pointed to a narrower gap. So a place that symmetry doesn't fix is usually taken from those bands, and is only rough.", "HSE06 with spin–orbit coupling isn't set up here for magnets.", "Coordinates of k are in the reciprocal axes of the conventional cell.", "The remaining notes are on the crystal's structure and ground state.", "r²SCAN can choose the wrong magnetic order, or give one to a crystal that really has none."], "caution": "The crystal's structure or ground state is in some doubt; see the notes after the results.", "values": {"band_gap_eV": 5.14, "gap_type": "indirect", "valence_top_at": "near k = (0.5, 0.37, 0.02)", "conduction_bottom_at": "Γ", "least_direct_gap_eV": 5.25, "least_direct_gap_at": "Γ", "band_gap_with_spin_orbit_eV": null}, "structure": {"cell": {"a": 10.485, "b": 3.744, "c": 11.337}, "sites": [["Gd", "4c", 0.1118, 0.25, 0.2222], ["Gd", "4c", 0.1368, 0.25, 0.5562], ["Ti", "4c", 0.1769, 0.25, 0.8792], ["O", "4c", 0.0121, 0.25, 0.8448], ["O", "4c", 0.224, 0.25, 0.0405], ["O", "4c", 0.26, 0.25, 0.73], ["O", "4c", 0.2653, 0.25, 0.3819], ["O", "4c", 0.4932, 0.25, 0.1046]], "relaxed_in": "r²SCAN", "starting_structure": "a calculated one from the Materials Project"}, "ground_state": {"method": "r²SCAN", "program": "dft", "energy_above_hull_meV_per_atom": 0, "band_gap_eV": 3.76, "magnetic_order": "antiferromagnetic", "kind_of_order_is_decided_in_this_method": false}, "notes_on_the_results": {"notes": ["The remaining notes are on the crystal's structure and ground state.", "Learned potentials relaxed some other structures of this formula and put them higher, and DFT didn't calculate them, so one may still be lower.", "The magnetic order is undecided, since the lowest states are too close to rank with confidence.", "The gap depends on the order: in r²SCAN and on the same k-points, another state, with a net moment of 3.5 μB per formula unit, has a gap that is 0.05 eV narrower."]}, "run_times": {"this_property": ["HSE06 single point with band energies (32 atoms, 12 k-points, bands at 2 k-points, spin-polarised): 9.8 min on 16 vCPUs (AMD EPYC)."]}}